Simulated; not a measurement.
{"formula": "TiMn6Al6", "space_group": "Imm2", "property": "electric field gradients and quadrupole couplings", "method": {"name": "r²SCAN", "program": "dft", "known_error": "In our tests on 74 crystals, none a known magnet or with a U, 83 quadrupole couplings lay typically 10% from the measured ones, but small ones can be far off, and in four salts with nearly degenerate d orbitals Fe's Mössbauer splittings were mostly 1.6 to 3 times too large."}, "notes": ["The gradients are for atoms at rest. Vzz is the tensor's principal value of largest size. A coupling is the size of eQVzz/h, for the isotope's tabulated quadrupole moment Q (Stone, IAEA, INDC(NDS)-0833, 2021). A site's number counts its element's sites in the structure's order.", "The gradients are those of the magnetic state, whose order, uneven filling of the orbitals or slight distortion can give a site a gradient or an asymmetry that the structure's symmetry forbids. Where it makes a site's atoms differ, the largest is given. An NQR line leaves out the hyperfine field of that order, which would split it.", "The remaining notes are on the crystal's structure and ground state.", "r²SCAN can give a metal moments that are too large, or that the real one lacks, and can choose the wrong order."], "caution": "Some of these results are doubtful; see the notes after them.", "structure": {"cell": {"a": 8.591, "b": 8.817, "c": 5.03}, "sites": [["Ti", "2a", 0, 0, 0], ["Mn", "4c", 0.2399, 0, 0.4893], ["Mn", "8e", 0.2478, 0.2541, 0.2213], ["Al", "4c", 0.3359, 0, 0.0041], ["Al", "4d", 0, 0.176, 0.4754], ["Al", "4d", 0, 0.3455, 0.9565]], "relaxed_in": "r²SCAN", "starting_structure": "a guess, made by putting other elements into a known structure and scaling its cell"}, "values": {"sites": {"Ti": {"Vzz_1e21_V_per_m2": 1.87, "asymmetry": 0.04, "isotope": "49Ti", "quadrupole_coupling_size_MHz": 11.2, "highest_NQR_line_MHz": 2.4}, "Mn1": {"Vzz_1e21_V_per_m2": -6.61, "asymmetry": 0.76, "isotope": "55Mn", "quadrupole_coupling_size_MHz": 52.8, "highest_NQR_line_MHz": 14.5}, "Mn2": {"Vzz_1e21_V_per_m2": -6.81, "asymmetry": 0.74, "isotope": "55Mn", "quadrupole_coupling_size_MHz": 54.3, "highest_NQR_line_MHz": 15.0}, "Al1": {"Vzz_1e21_V_per_m2": 1.5, "asymmetry": 0.1, "Vzz_axis": "along a (towards a neighbouring Al)", "isotope": "27Al", "quadrupole_coupling_size_MHz": 5.31, "highest_NQR_line_MHz": 1.59}, "Al2": {"Vzz_1e21_V_per_m2": -3.29, "asymmetry": 0.63, "Vzz_axis": "along a", "isotope": "27Al", "quadrupole_coupling_size_MHz": 11.7, "highest_NQR_line_MHz": 3.28}, "Al3": {"Vzz_1e21_V_per_m2": -3.28, "asymmetry": 0.75, "Vzz_axis": "along a", "isotope": "27Al", "quadrupole_coupling_size_MHz": 11.6, "highest_NQR_line_MHz": 3.21}}}, "ground_state": {"method": "r²SCAN", "program": "dft", "energy_above_hull_meV_per_atom": 113, "magnetic_order": "antiferromagnetic"}, "notes_on_the_results": {"notes": ["By Löwdin's projections, Al1's p orbital along the axis of Vzz holds 0.77 electrons, and the two across it 0.85 each on average; Al2's p orbital along the axis of Vzz holds 1.00 electrons, and the two across it 0.80 each on average; Al3's p orbital along the axis of Vzz holds 0.99 electrons, and the two across it 0.74 each on average. These counts move charge from anions to cations, so they compare only between sites with like neighbours, and to about 0.03 electron. In our tests such counts followed large changes of a gradient, but not always those of about 10%.", "At Ti, Mn1 and Mn2, a coarser mesh of k-points may change the gradient by up to a quarter, or by 0.04 × 10²¹ V/m² where it is small.", "The remaining notes are on the crystal's structure and ground state.", "The crystal's relaxation began in space group Immm with 13 atoms in the primitive cell, and didn't keep that symmetry.", "Against the structure on which the magnetic orders were first compared, the lowest one's relaxation shifts atoms by up to 0.13 Å."]}, "run_times": {"this_property": ["r²SCAN single point with electric field gradients, 2 runs (26 atoms, spin-polarised): 60 s (144 k-points) and 92 s (240 k-points) on 16 vCPUs (AMD EPYC).", "r²SCAN single point (26 atoms, 224 k-points, spin-polarised): 1.9 min on 16 vCPUs (AMD EPYC).", "Together these used 71 vCPU-minutes."]}}